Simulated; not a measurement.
{"formula": "Sb2SiTe4", "space_group": "R-3m", "property": "Seebeck coefficient against doping and temperature", "of": {"carriers": "holes"}, "method": {"name": "Boltzmann equation at a constant relaxation time, on r²SCAN's bands with spin–orbit coupling and without rVV10", "program": "The DFT code and BoltzTraP2 26.3.1", "known_error": "In our tests on six undoped semimetals at 300 K, it had the wrong sign in four, and missed the measured coefficients by 9 to 177 μV/K. In later tests with the DFT code on ScAs and WSi₂, whose bands overlap by over 1 eV, it had the right signs, and missed their small coefficients by up to 7 μV/K. In our tests on 18 doped crystals with gaps under 1 eV in r²SCAN, it missed 76 measured coefficients by 24 μV/K in the median, and nine in ten by under 100. Our checks add no k-points between the lines that a note describes, so a value can occasionally be off by several times what they show, above all where many bands cross near an edge, as in a supercell."}, "notes": ["The undoped values hang on the gap, and the coefficient above all on the assumption that electrons and holes have the same relaxation time.", "Each mass is that of one parabolic band with as many holes and the same conductivity or Seebeck coefficient. Those are of the holes alone, and count the undoped crystal's own among them.", "The values without an axis are for grains of all orientations side by side.", "While one sign of carrier conducts, the coefficient depends on how the relaxation time changes with energy, and not on its length. The second set of values has scattering in proportion to the density of states, which in doped crystals missed measurements by more, nearly always falling short, and sometimes had the wrong sign.", "The highest power factor is sought among the dopings of 10¹⁷ to 10²¹ per cm³ that give the coefficient the carriers' own sign, and leave the Fermi level within 0.5 eV of the gap.", "Doping only moves the Fermi level in the static crystal's bands, which is crude at 10²¹ per cm³. Phonon drag and polarons are left out, and whether the crystal can be so doped or so heated isn't calculated.", "The remaining notes are on the crystal's structure and ground state.", "Without spin–orbit coupling, a narrow gap in r²SCAN+rVV10 of a compound of Sb, Te, Hg or Tl can be too wide as well as too narrow.", "With spin–orbit coupling a gap in r²SCAN+rVV10 is usually too narrow, so it needn't be nearer the real one than the gap without."], "caution": "Some of these results are doubtful; see the notes after them.", "values": {"net_doping_per_cm3": [1e+18, 1e+19, 1e+20, 1e+21], "seebeck_coefficient_microvolt_per_K": {"300 K": [147, 227, 123, 36], "600 K": [76, 145, 196, 68], "900 K": [null, null, 170, null]}, "seebeck_coefficient_with_scattering_by_density_of_states_microvolt_per_K": {"300 K": [null, null, 8, 4], "600 K": [23, 24, 8, 11], "900 K": [11, 12, 17, 14]}, "seebeck_coefficient_by_axis_microvolt_per_K": {"a": {"300 K": [127, 212, 120, 35], "600 K": [49, 120, 190, 66], "900 K": [null, null, 157, null]}, "c": {"300 K": [327, 307, 134, 38], "600 K": [null, 260, 215, 72], "900 K": [null, null, 214, null]}}, "conductivity_over_relaxation_time_1e18_per_ohm_m_s": {"300 K": [0.6, 2.1, 16, 89], "600 K": [3.4, 3.7, 13, 80], "900 K": [9.1, 9.3, 14, 71]}, "conductivity_over_relaxation_time_by_axis_1e18_per_ohm_m_s": {"a": {"300 K": [0.8, 2.7, 18, 98], "600 K": [4.3, 4.6, 15, 89], "900 K": [11, 11, 16, 79]}, "c": {"300 K": [0.18, 1.0, 11, 69], "600 K": [1.6, 2.0, 9.1, 62], "900 K": [5.0, 5.2, 9.3, 55]}}, "undoped_seebeck_coefficient_microvolt_per_K": {"300 K": 52, "600 K": 67, "900 K": null}, "undoped_seebeck_coefficient_with_scattering_by_density_of_states_microvolt_per_K": {"300 K": 45, "600 K": 23, "900 K": 11}, "undoped_seebeck_coefficient_by_axis_microvolt_per_K": {"a": {"300 K": 35, "600 K": 40, "900 K": null}, "c": {"300 K": 232, "600 K": null, "900 K": null}}, "undoped_conductivity_over_relaxation_time_1e18_per_ohm_m_s": {"300 K": 0.52, "600 K": 3.4, "900 K": 9.1}, "undoped_conductivity_over_relaxation_time_by_axis_1e18_per_ohm_m_s": {"a": {"300 K": 0.72, "600 K": 4.2, "900 K": 11}, "c": {"300 K": 0.14, "600 K": 1.6, "900 K": 5.0}}, "undoped_carriers_of_each_sign_per_cm3": {"300 K": 1.1e+18, "600 K": 1.3e+19, "900 K": 4.6e+19}, "fermi_level_below_the_valence_band_top_eV": {"300 K": [0.0, 0.06, 0.14, 0.32], "600 K": [-0.02, 0.0, 0.1, 0.31], "900 K": [-0.03, -0.02, 0.05, 0.28]}, "conductivity_mass_in_electron_masses": {"300 K": [0.1, 0.13, 0.18, 0.32], "600 K": [0.19, 0.2, 0.22, 0.35], "900 K": [0.26, 0.26, 0.28, 0.4]}, "seebeck_mass_in_electron_masses": {"300 K": [0.33, 0.6, 1.0, 1.2], "600 K": [0.93, 0.95, 1.1, 1.2], "900 K": [null, null, 1.1, null]}, "highest_power_factor_over_relaxation_time_1e10_W_per_m_K2_s": {"300 K": 24, "600 K": 59, "900 K": null}, "doping_at_that_power_factor_per_cm3": {"300 K": 1e+20, "600 K": 3e+20, "900 K": null}, "seebeck_coefficient_at_that_power_factor_microvolt_per_K": {"300 K": 125, "600 K": 142, "900 K": null}, "gap_of_these_bands_eV": 0.03}, "structure": {"cell": {"a": 4.22, "c": 41.272}, "sites": [["Sb", "6c", 0, 0, 0.4215], ["Si", "3a", 0, 0, 0], ["Te", "6c", 0, 0, 0.13], ["Te", "6c", 0, 0, 0.2947]], "relaxed_in": "r²SCAN+rVV10", "starting_structure": "a calculated one from the Alexandria database"}, "ground_state": {"method": "r²SCAN+rVV10", "program": "dft", "energy_above_hull_meV_per_atom": 110, "magnetic_order": "none"}, "notes_on_the_results": {"notes": ["The undoped crystal's own electrons and holes change the coefficient by 10 μV/K or more up to 10¹⁸ per cm³ at 300 K, up to 10¹⁹ at 600 K and up to 10²⁰ at 900 K, and the second set's often at heavier doping and lower temperature too. Those values hang on the gap, and on giving electrons and holes the same relaxation time. r²SCAN usually makes a gap too narrow. HSE06 gives these bands a gap of 0.13 eV.", "The bands have a gap of 0.03 eV, against a gap of 0.21 eV without spin–orbit coupling. A narrow gap or an overlap can change much with the method, and these results with it.", "The sums count the calculated bands' states within 1.2 eV of the band edges, with BoltzTraP2's limit on the Fermi function's argument (fd._FD_XMAX) set to 60. For the second set, our script finds the mean squared velocity at each energy in bins of 0.005 meV, on up to eight randomly shifted k-meshes.", "BoltzTraP2 interpolated the bands from 4,178 k-points that symmetry leaves distinct, and misses further points near the edges by about 1 meV. The crystal's lattice planes lie up to 13.8 Å apart, so each k-point near a band edge was put on a line of 16 across the zone, at right angles to those planes. As a check, the sums were repeated with lines of half as many, and with a Fourier series that is smoother from one line to the next, and on a coarser mesh of the interpolated bands, each time with other random shifts. That changes the given tables of Seebeck coefficients and conductivities by 5% or less, with a coefficient's size taken as at least 86 μV/K and at most 500. Any that it changes by over 5%, or doesn't give, is null, as is an axis's coefficient wherever its conductivity is. So is any mass or power factor that rests on one, or itself changes by over 10%, or whose best doping isn't settled."]}, "run_times": {"this_property": ["r²SCAN single point, 2 runs (7 atoms): 5 s (64 k-points) and 7 s (196 k-points) on 4 vCPUs (AMD EPYC).", "r²SCAN single point with band energies, 4 runs (7 atoms, 121 k-points): from 9 s (bands at 29 k-points) to 26 s (bands at 90 k-points) on 4 vCPUs, summing to 54 s.", "r²SCAN+SOC single point with band energies, 4 runs (7 atoms, 98 k-points): from 6 s (bands at 24 k-points) to 44 s (bands at 148 k-points) on 16 vCPUs, summing to 95 s.", "r²SCAN+SOC single point with band energies, 15 runs (7 atoms, 98 k-points): from 93 s (bands at 242 k-points) to 7.3 min (bands at 241 k-points) on 4 vCPUs, summing to 45 min.", "BoltzTraP2, band interpolation and Boltzmann transport, 4 runs (7 atoms, 8 bands): from 62 s (2,102 irreducible k-points) to 3.7 min (4,178 irreducible k-points) on 4 vCPUs (AMD EPYC), summing to 9.0 min.", "Together these used 4.1 vCPU-hours."]}}